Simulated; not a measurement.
{"formula": "SrCO3", "space_group": "Pnma", "property": "an error bar on a formation energy", "method": {"name": "BEEF-vdW's ensemble, starting from the crystal as relaxed in r²SCAN", "program": "VASP 6.6.1", "settings": {"compare": "elements"}, "run_in": "BEEF-vdW", "as_run": ["Energies in BEEF-vdW, by VASP. Each spread is one standard deviation over its ensemble of functionals, with the structures and densities held.", "The crystal was relaxed again in BEEF-vdW, and its volume grew by 6.1%."], "by_quantity": ["formation energy: BEEF-vdW, with its ensemble's spread"], "in_general": "The crystal, its elements and competing phases are relaxed in BEEF-vdW, a trained functional with an ensemble of variants (Wellendorff et al., 2012). Of our 124 nonmagnetic compounds, 65% had a measured enthalpy within one spread. BEEF-vdW's formation enthalpies were 0.18 eV per atom too shallow for insulators, 0.12 for carbides, nitrides and borides, and about right for intermetallics. The spread misses errors that all variants share, as in NiO. VASP gives the energies, their parts, forces and stresses, and ASE makes the ensemble's members from the parts. Our own scripts step the structures to their minima, take differences between phases, and work out the members' spread and shares."}, "notes": ["Energies in BEEF-vdW, by VASP. Each spread is one standard deviation over its ensemble of functionals, with the structures and densities held.", "It wasn't set against any competing phase."], "values": {"formation_energy_in_BEEF-vdW_in_eV_per_atom": -2.335, "spread_of_the_formation_energy_over_BEEF-vdW's_ensemble_in_eV_per_atom": 0.175}, "structure": {"cell": {"a": 5.992, "b": 5.115, "c": 8.43}, "sites": [["Sr", "4c", 0.2434, 0.25, 0.0837], ["C", "4c", 0.0868, 0.25, 0.7415], ["O", "4c", 0.0962, 0.25, 0.5892], ["O", "8d", 0.0874, 0.0321, 0.8183]], "relaxed_in": "r²SCAN", "starting_structure": "a measured one from the Crystallography Open Database"}, "notes_on_the_results": {"notes": ["The crystal was relaxed again in BEEF-vdW, and its volume grew by 6.1%.", "Formation energy: −2.335 eV per atom, with a spread of 0.175, from fcc Sr (space group Fm-3m), graphite (space group P6_3/mmc) and O₂ molecules."], "on_the_method": {"uncertainty_of_the_calculation": {"formation energy": "0.18 eV per atom"}}}, "run_times": {"this_calculation": ["VASP, BEEF-vdW single point, 2 runs (20 atoms): 42 s (24 k-points, light settings) and 1.9 min (72 k-points) on 32 vCPUs (AMD EPYC).", "The learned potential PET-OMat, finite-difference Hessian to precondition DFT's relaxation (20 atoms): 16 s on 4 vCPUs (Intel Xeon).", "VASP, BEEF-vdW relaxation (20 atoms, 24 k-points, 4 steps): 3.8 min on 32 vCPUs (AMD EPYC).", "VASP, BEEF-vdW single point with its error ensemble (20 atoms, 72 k-points): 1.8 min on 32 vCPUs (AMD EPYC).", "VASP, BEEF-vdW single point with its error ensemble, 3 runs: from 16 s (1 atom, 2,000 k-points) to 4.4 min (2 atoms, 1 k-point, spin-polarised) on 16 vCPUs (AMD EPYC), summing to 5.2 min.", "Together these used 5.8 vCPU-hours."]}}